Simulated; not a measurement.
{"formula": "Hf4NiPt", "space_group": "I422", "property": "orbital make-up of the electronic states", "method": {"name": "r²SCAN, with Löwdin's projections of the states", "program": "our DFT code", "known_error": "In our tests on 61 crystals, our DFT code and VASP agreed within 0.05 eV on a centre and 1 point on a share nine times in ten, but another choice of orbitals often changes a share by 10 to 60% of itself, and typically moves a centre by 0.1 eV, or by 0.3 for an early metal's d and 0.7 for a metal's p."}, "notes": ["Our DFT code projects the states on free atoms' orbitals, made orthogonal by Löwdin's method, and our own script averages over energy, so counts and shares are approximate.", "A shell's centre is the mean energy of the middle 80% of its filled states, over all its element's atoms, and its marks are the means around their 10% and 90% points. Its count includes its share of the bonds, so a formally empty shell has one too.", "Energies are from the Fermi level, and states are counted down to −12 eV, or −17 for Hf 5d. A shell may have gaps between its marks, so its centre is a mean and needn't be a level. Weight in a distant band can pull a mark far out, and the centre too.", "Densities of states are of both spins, and are converged to about 5%, except beside narrow peaks and in dips. Those at the Fermi level are averaged over about 0.1 eV, so beside a steep edge they take in its tail.", "The rest of the states lies in shells that aren't named, such as most elements' outer s, or in no orbital, as between the atoms. Most metals' empty p shells aren't projected on, so their neighbours' counts and shares take in part of that weight.", "These states are calculated without spin–orbit coupling, which would split Hf 5d and Pt 5d."], "structure": {"cell": {"a": 6.521, "c": 5.29}, "sites": [["Hf", "8j", 0.1615, 0.6615, 0.25], ["Ni", "2a", 0, 0, 0], ["Pt", "2b", 0, 0, 0.5]], "relaxed_in": "r²SCAN", "starting_structure": "a calculated one from the Alexandria database"}, "values": {"filled_shells": {"Hf 5d": {"electrons_per_atom": 3.1, "centre_eV": -1.76, "lower_mark_eV": -4.9, "upper_mark_eV": -0.2}, "Ni 3d": {"electrons_per_atom": 8.8, "centre_eV": -2.24, "lower_mark_eV": -3.3, "upper_mark_eV": -1.3}, "Pt 5d": {"electrons_per_atom": 8.8, "centre_eV": -4.66, "lower_mark_eV": -5.3, "upper_mark_eV": -2.7}}, "states_at_the_fermi_level_per_eV_per_atom": 0.75, "mean_states_per_eV_per_atom_in_ranges_from_the_fermi_level": {"−1.5 to 0 eV": 0.99, "−0.3 to 0 eV": 1.37, "0 to 0.3 eV": 0.76, "0 to 1.5 eV": 0.83}, "shares_at_the_fermi_level_percent": {"Hf 5d": 76, "Ni 3d": 6, "Pt 5d": 3, "the rest": 14}, "states_at_the_fermi_level_per_eV_per_atom_of_its_element": {"Hf 5d": 0.86, "Ni 3d": 0.28, "Pt 5d": 0.14}}, "ground_state": {"method": "r²SCAN", "program": "our DFT code", "energy_above_hull_meV_per_atom": 25, "magnetic_order": "none"}, "notes_on_the_results": {"notes": ["Within 1.5 eV of the Fermi level the density of states, per eV and atom and averaged over about 0.1 eV, is highest (1.73) at −0.25 eV. It stays above half of that from −0.72 to −0.08 eV. Within 1.5 eV of the Fermi level it is lowest (0.49) at the lower end of that range."]}, "run_times": {"this_property": ["Our DFT code, r²SCAN single point with density of states (6 atoms, 9×9×9 k-mesh, 16×16×16 k-mesh for the density of states): 40 s on 16 vCPUs (AMD EPYC)."]}}